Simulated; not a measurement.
{"formula": "BN", "space_group": "P6_3/mmc", "property": "self-trapping of a carrier as a small polaron", "of": {"carrier": "electron"}, "method": {"name": "r²SCAN+rVV10 supercell at one k-point, searched from several distortions in PBEsol, with the carrier's self-interaction avoided by taking its energy from an orbital of the distorted, neutral cell and its forces from a run with a twentieth of it, and corrected for the cell's size", "program": "VASP 6.6.1, with our DFT code for the permittivities, and pydefect 0.10.1 for the correction", "known_error": "In 34 cases in oxides and halides, of which only three were free holes, it agreed with measurement on whether a carrier traps itself."}, "notes": ["A starting distortion around a single atom was calculated for B, and for no other element.", "The remaining notes are on the crystal's structure and ground state.", "The gap in r²SCAN+rVV10 is typically 20 to 30% too narrow, by our tests."], "structure": {"cell": {"a": 2.501, "c": 6.526}, "sites": [["B", "2c", "1/3", "2/3", 0.25], ["N", "2d", "1/3", "2/3", 0.75]], "relaxed_in": "r²SCAN+rVV10", "starting_structure": "a measured one from the Crystallography Open Database"}, "values": {"trapping_energy_eV": 0.0}, "ground_state": {"method": "r²SCAN+rVV10", "program": "our DFT code", "energy_above_hull_meV_per_atom": 0, "magnetic_order": "none"}, "notes_on_the_results": {"notes": ["The supercell has 96 atoms, and its images lie 9.9 Å apart. In that cell, at one mean-value k-point, away from Γ, VASP relaxed two starting distortions with PBEsol, in which none bound the electron, and then the likeliest that hadn't stayed localised with r²SCAN+rVV10. In r²SCAN+rVV10, at that k-point, the undistorted cell's lowest empty orbital is 90% on B and 10% on N, counting only what lies within spheres about the atoms, which would miss much of it if it is s-like.", "No self-trapped electron was found. Held on a single B (one with 3 N neighbours), it costs 0.54 eV more than a free electron at the conduction-band bottom, and is on the verge of spreading out. So the trapping energy is given as 0. A large polaron, wider than the cell, isn't ruled out."]}, "run_times": {"this_property": ["Our DFT code, r²SCAN single point, 2 runs (4 atoms): 3 s (324 k-points) and 7 s (1,350 k-points) on 4 vCPUs.", "Our DFT code, r²SCAN single point with band energies, 3 runs (4 atoms, 324 k-points): from 3 s (bands at 38 k-points) to 4 s (bands at 140 k-points) on 4 vCPUs, summing to 10 s.", "Our DFT code, r²SCAN DFPT Γ-point phonons, permittivity and Born charges with their ground state (4 atoms, 324 k-points, 324-point k-mesh for the density and further k-points of its own for the field's response): 8 s on 4 vCPUs (Intel Xeon 6975P-C).", "pydefect, finite-size charge corrections, 2 runs: 3 s each on 4 vCPUs (Intel Xeon)."]}}